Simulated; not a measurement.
{"formula": "LaTeO4Cl", "space_group": "C2/m", "property": "spin–orbit splittings at the band edges", "method": {"name": "r²SCAN with spin–orbit coupling", "program": "dft", "known_error": "In our tests on 11 semiconductors with no atom heavier than tellurium, r²SCAN's split-off energies were typically 5% under the measured ones (in Carrier and Wei, arXiv:cond-mat/0403409), while its gaps are usually too narrow, and its spin splittings have had only one test against measurement (Sakano et al., arXiv:1205.3005)."}, "notes": ["The bands, and so the gap, were made self-consistent with spin–orbit coupling, with no atom moved.", "The crystal has an inversion, which with time reversal keeps every level twofold, so no band's spins are split.", "The remaining notes are on the crystal's structure and ground state.", "The gap in r²SCAN is typically 20 to 30% too narrow, by our tests."], "values": {"r²SCAN_gap_without_the_coupling_eV": 2.78, "r²SCAN_gap_with_the_coupling_eV": 2.78, "valence_top_at": "Γ", "conduction_bottom_at": "Γ", "valence_spin_splitting_meV": 0, "valence_spin_splitting_coefficient_α_eV_Å": 0, "conduction_spin_splitting_meV": 0, "conduction_spin_splitting_coefficient_α_eV_Å": 0}, "structure": {"cell": {"a": 10.713, "b": 7.584, "c": 7.182, "beta": 106.59}, "sites": [["La", "4i", 0.223, 0, 0.1256], ["Te", "4i", 0.364, 0, 0.7355], ["Cl", "4i", 0.014, 0, 0.7671], ["O", "4i", 0.2933, 0, 0.4765], ["O", "4i", 0.4609, 0, 0.1999], ["O", "8j", 0.1979, 0.3184, 0.1482]], "relaxed_in": "r²SCAN", "starting_structure": "a calculated one from the Alexandria database"}, "ground_state": {"method": "r²SCAN", "program": "dft", "energy_above_hull_meV_per_atom": 100, "magnetic_order": "none"}, "notes_on_the_results": {"notes": ["Without the coupling, neither edge is a threefold level that lies clear of the other bands, so no split-off energy is given."]}, "run_times": {"this_property": ["r²SCAN+SOC single point with band energies (14 atoms, 30 k-points, with a search for the band edges over many further k-points): 31 s on 16 vCPUs (Intel Xeon)."]}}